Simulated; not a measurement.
{"formula": "Eu2B5O9Br", "space_group": "Pnn2", "property": "magnetic ground state among collinear orders", "method": {"name": "r²SCAN", "program": "dft", "known_error": "On compounds whose moments are Eu's in our tests, it told rightly whether a magnet has a net moment or is an antiferromagnet in 40 of 65, gave a net moment to 25 of the 51 antiferromagnets, and gave moments to all 6 that have no magnetic order. Its competing phases and elements may have used any of our builds. Put on one zero, their energies agreed within 0.13 meV per atom in nine of ten, but about one magnetic run in fifty ended in another state."}, "notes": ["The moments are spins alone, and a site's is that within a sphere whose radius is about 0.4 of its atom's shortest bond.", "A label such as Eu1 counts that element's sites, in the structure's order.", "r²SCAN can make the volume of a compound of divalent Eu 5% too small.", "r²SCAN puts europium's filled 4f states too high, so the real gap may be much wider than r²SCAN's."], "caution": "Some of these results are doubtful; see the notes after them.", "values": {"magnetic_order": "ferromagnetic", "kind_of_order_is_decided_in_this_method": true, "net_moment_μB_per_formula_unit": 14.0, "magnetisation_T": 0.77, "site_moments_μB": {"Eu1": 6.78, "Eu2": 6.79}, "list_of_orders": [{"order": "parallel spins", "energy_meV_per_magnetic_atom": 0}, {"order": "spins opposed in none of the Eu1–Eu2 pairs at 3.99 Å, none at 4.13 Å, all at 4.44 Å, none at 5.18 Å, all of the Eu1–Eu1 pairs at 5.77 Å, none at 5.98 Å and all of the Eu2–Eu2 pairs at 6.02 Å", "energy_meV_per_magnetic_atom": 0.7}, {"order": "spins opposed in 1/4 of the Eu1–Eu2 pairs at 3.99 Å, 1/4 at 4.13 Å, 1/4 at 4.44 Å, 1/4 at 5.18 Å, none of the Eu1–Eu1 pairs at 5.77 Å, none at 5.98 Å and half of the Eu2–Eu2 pairs at 6.02 Å", "energy_meV_per_magnetic_atom": 0.9}, {"order": "spins opposed in none of the Eu1–Eu2 pairs at 3.99 Å, none at 4.13 Å, all at 4.44 Å, all at 5.18 Å, all of the Eu1–Eu1 pairs at 5.77 Å, all at 5.98 Å and all of the Eu2–Eu2 pairs at 6.02 Å", "energy_meV_per_magnetic_atom": 1.5}]}, "structure": {"cell": {"a": 11.377, "b": 11.508, "c": 6.48}, "sites": [["Eu", "4c", 0.0519, 0.2454, 0], ["Eu", "4c", 0.2376, 0.4665, 0.3444], ["B", "4c", 0.0015, 0.7502, 0.4687], ["B", "4c", 0.1734, 0.7248, 0.6963], ["B", "4c", 0.2006, 0.813, 0.3444], ["B", "4c", 0.2212, 0.2048, 0.5282], ["B", "4c", 0.2365, 0.0358, 0.3054], ["O", "4c", 0.0459, 0.715, 0.6533], ["O", "4c", 0.0725, 0.7924, 0.3158], ["O", "4c", 0.1158, 0.2622, 0.4249], ["O", "4c", 0.1799, 0.7535, 0.9143], ["O", "4c", 0.2125, 0.0763, 0.4977], ["O", "4c", 0.2282, 0.2214, 0.7479], ["O", "4c", 0.228, 0.8148, 0.5662], ["O", "4c", 0.2319, 0.9231, 0.244], ["O", "4c", 0.2318, 0.6122, 0.65], ["Br", "2a", 0, 0, 0.8669], ["Br", "2b", 0, 0.5, 0.1278]], "relaxed_in": "r²SCAN", "starting_structure": "a calculated one from the Materials Project"}, "ground_state": {"method": "r²SCAN", "program": "dft", "energy_above_hull_meV_per_atom": 0}, "notes_on_the_results": {"notes": ["By their coarse meshes of k-points, the list's energies can be several meV off.", "The pairs that Br bridges at over 140° are Eu–Br–Eu at 5.77 to 6.02 Å (147 to 174°).", "This is the lowest state found from 52 collinear starts. The list's distances and energies, per Eu, are from rougher runs with fewer k-points, on the structure relaxed from parallel spins. With the full k-points, and relaxed only where that promised a gain, the best other state lies 0.7 meV per Eu higher. The list leaves out further states, from +0.9 up."]}}